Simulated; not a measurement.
{"formula": "Ti6ZnIn3", "space_group": "P2_1/m", "property": "magnetic ground state among collinear orders", "method": {"name": "r²SCAN", "program": "dft", "known_error": "On metals with no moment on V to Ni or in an f shell in our tests, it told rightly whether a magnet has a net moment or is an antiferromagnet in 4 of 7, gave moments to 7 of 18 that have no magnetic order, and made weak magnets' moments several times too large. Its competing phases and elements may have used any of our builds. Put on one zero, their energies agreed within 0.13 meV per atom in nine of ten, but about one magnetic run in fifty ended in another state."}, "notes": ["The moments are spins alone, and a site's is that within a sphere whose radius is about 0.4 of its atom's shortest bond.", "A label such as Ti1 counts that element's sites, in the structure's order.", "r²SCAN can give a metal moments that are too large, or that the real one lacks, and can choose the wrong order."], "caution": "Some of these results are doubtful; see the notes after them.", "structure": {"cell": {"a": 7.99, "b": 4.732, "c": 10.519, "beta": 113.62}, "sites": [["Ti", "2e", 0.063, 0.25, 0.3555], ["Ti", "2e", 0.1531, 0.25, 0.6605], ["Ti", "2e", 0.2412, 0.25, 0.9553], ["Ti", "2e", 0.4589, 0.25, 0.5638], ["Ti", "2e", 0.6871, 0.25, 0.1727], ["Ti", "2e", 0.8742, 0.25, 0.7746], ["Zn", "2e", 0.968, 0.25, 0.0639], ["In", "2e", 0.3621, 0.25, 0.2635], ["In", "2e", 0.5514, 0.25, 0.8714], ["In", "2e", 0.771, 0.25, 0.4715]], "relaxed_in": "r²SCAN", "starting_structure": "a calculated one from the Alexandria database"}, "values": {"magnetic_order": "antiferromagnetic", "kind_of_order_is_decided_in_this_method": true, "net_moment_μB_per_formula_unit": 0.0, "site_moments_μB": {"Ti1": [0.58, -0.58], "Ti2": [1.2, -1.2], "Ti3": [0.86, -0.86], "Ti4": [0.96, -0.96], "Ti5": [0.43, -0.43], "Ti6": [0.85, -0.85]}, "list_of_orders": [{"order": "the ground state's order (spins opposed in none of the Ti3–Ti6 pairs at 2.77 Å, all of the Ti2–Ti3 pairs at 2.85 Å, all of the Ti2–Ti4 pairs at 3.00 Å, all of the Ti1–Ti4 pairs at 3.06 Å and all of the Ti3–Ti5 pairs at 3.40 Å)", "energy_meV_per_magnetic_atom": -27}, {"order": "spins opposed in none of the Ti3–Ti6 pairs at 2.77 Å, all of the Ti2–Ti3 pairs at 2.85 Å, all of the Ti2–Ti4 pairs at 3.00 Å, all of the Ti1–Ti4 pairs at 3.06 Å and none of the Ti3–Ti5 pairs at 3.40 Å", "energy_meV_per_magnetic_atom": -21}, {"order": "spins opposed in none of the Ti3–Ti6 pairs at 2.77 Å, half of the Ti2–Ti3 pairs at 2.85 Å, half of the Ti2–Ti4 pairs at 3.00 Å, all of the Ti1–Ti4 pairs at 3.06 Å and none of the Ti3–Ti5 pairs at 3.40 Å", "energy_meV_per_magnetic_atom": -16.5}, {"order": "spins opposed in none of the Ti3–Ti6 pairs at 2.77 Å, all of the Ti2–Ti3 pairs at 2.85 Å, all of the Ti2–Ti4 pairs at 3.00 Å, none of the Ti1–Ti4 pairs at 3.06 Å and none of the Ti3–Ti5 pairs at 3.40 Å", "energy_meV_per_magnetic_atom": 0}, {"order": "spins opposed in all of the Ti3–Ti6 pairs at 2.77 Å, all of the Ti2–Ti3 pairs at 2.85 Å, none of the Ti2–Ti4 pairs at 3.00 Å, all of the Ti1–Ti4 pairs at 3.06 Å and all of the Ti3–Ti5 pairs at 3.40 Å", "energy_meV_per_magnetic_atom": 12.4}]}, "ground_state": {"method": "r²SCAN", "program": "dft", "energy_above_hull_meV_per_atom": 41}, "notes_on_the_results": {"notes": ["By their coarse meshes of k-points, the list's energies can be several meV off.", "Spins are parallel out to 2.78 Å, and opposed in all of the Ti2–Ti3 pairs at 2.89 Å and in none of the Ti4–Ti4 pairs at 2.92 Å. That leaves out the Ti atoms with smaller moments.", "This is the lowest state found from 59 collinear starts. The list's distances and energies, per magnetic atom, are from rougher runs with fewer k-points, on the structure relaxed from parallel spins. With the two compared states relaxed and with the full k-points, this state lies 33 meV per magnetic atom below the state that parallel spins led to. Some spins of a parallel start turned over by themselves, so there is no relaxed parallel state to compare with. The list leaves out further states, from −13.8 up. The atoms that count as magnetic here are 2/3 of the Ti."]}}